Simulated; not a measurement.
{"formula": "BaCa8", "space_group": "I4/mmm", "property": "Bader charges", "method": {"name": "r²SCAN, with Bader's analysis of the density", "program": "our DFT code", "known_error": "In our tests on over 100 crystals, our DFT code's and VASP's mean charges of an element differed by 0.01 e in the median, and by about 0.3 e at most, in perchlorates, where our DFT code's match a calculation with all the electrons."}, "notes": ["A Bader charge is not an oxidation state: in a salt it's usually smaller, and in an alloy it also counts how the atoms share the space.", "Our own script averages the atoms' charges, and gives any maximum of the density on a bond between two like atoms of a non-metal or metalloid to those atoms.", "Electrons between the atoms, as in an electride, count as an atom's unless the density has a maximum there."], "caution": "Some of these results are doubtful; see the notes after them.", "values": {"mean_charges_e": {"Ba": 0.59, "Ca": null}, "mean_basin_volumes_Å3": {"Ba": 43.0, "Ca": 43.5}, "electrons_outside_the_atoms_per_formula_unit": null}, "structure": {"cell": {"a": 11.996, "c": 5.686}, "sites": [["Ba", "2a", 0, 0, 0], ["Ca", "8h", 0.328, 0.328, 0], ["Ca", "8i", 0.338, 0, 0]], "relaxed_in": "r²SCAN", "starting_structure": "a calculated one from the Alexandria database"}, "ground_state": {"method": "r²SCAN", "program": "our DFT code", "energy_above_hull_meV_per_atom": 17, "magnetic_order": "none"}, "notes_on_the_results": {"notes": ["The density has maxima away from the nuclei, whose 0.94 electrons per formula unit belong to no atom.", "Some are so faint that a small change of the density could remove them. Ca has +0.04 e with them and about −0.07 without, so its charge is not settled.", "The basins leave out 4% of the cell, where the density is under 0.001 electrons per bohr³ or belongs to no atom."]}, "run_times": {"this_property": ["Our DFT code, r²SCAN single point with Bader charges (9 atoms, 320 k-points): 55 s on 4 vCPUs (AMD EPYC)."]}}